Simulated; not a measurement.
{"formula": "MgPtSi", "space_group": "Pnma", "property": "optical response and colour of a metal", "method": {"name": "r²SCAN", "program": "dft", "known_error": "In our tests on 21 metals, its reflectance near 633 nm missed the measured one by 4 percentage points in the median, but by 19 to 28 in copper, TiN and AuAl₂, and in an earlier test by 38 in VN."}, "notes": ["The spectrum is that of independent particles, without local fields or spin–orbit coupling. The free electrons' damping isn't calculated, but taken as 0.1 eV. The transitions between bands are smeared by 0.1 eV, and their lifetimes, which would smooth peaks and dips, are left out.", "A reflectance is a flat surface's at normal incidence, and the colour is that of its mirror reflection in daylight. They and ε are means over polarisations. The film is free-standing and has that mean ε, and the sunlight is AM1.5G. The sphere is far smaller than the wavelength, and a value for a range is a mean over photon energy.", "The lowest plasmon is taken as the first energy at which ε₁ rises through zero with an ε₂ under 2, or under 5 if that zero is sharp. The strongest peak of energy loss can lie far higher. Over 8 eV ε₁ often grazes zero, so the plasmon can be many eV wide, and another zero could have counted. Its energy hasn't been tested against measurement.", "The remaining notes are on the crystal's structure and ground state.", "A crystal with this formula and space group has been made, but this one began from another, predicted structure, and needn't have the same arrangement of atoms."], "structure": {"cell": {"a": 6.422, "b": 4.005, "c": 7.459}, "sites": [["Mg", "4c", 0.0275, 0.25, 0.167], ["Pt", "4c", 0.2868, 0.25, 0.8648], ["Si", "4c", 0.1573, 0.25, 0.5554]], "relaxed_in": "r²SCAN", "starting_structure": "a calculated one from the Alexandria database"}, "values": {"unscreened_plasma_energy_of_free_electrons_eV": 5.21, "least_unscreened_plasma_energy_over_polarisations_eV": 4.53, "polarisation_of_plasmon_and_onset": "along b", "lowest_plasmon_eV": 18.96, "interband_onset_eV": null, "reflectance_percent": {"450 nm": 50, "550 nm": 60, "633 nm": 66, "650 nm": 67}, "permittivity_at_633_nm": {"ε1": -9.0, "ε2": 16}, "interband_ε2": {"0.5 eV": 57, "0.75 eV": 42, "1 eV": 44, "1.25 eV": 34, "1.5 eV": 25, "2 eV": 15, "3 eV": 9.4, "5 eV": 6.7}, "plasmonic_quality_−ε1/ε2_at_633_nm": 0.56, "colour_CIELAB": {"L*": 81, "a*": 3, "b*": 10, "C*": 10}, "sunlight_absorbed_by_an_opaque_piece_percent": 35, "daylight_through_a_10_nm_film_percent": 31, "width_of_hyperbolic_range_eV": 0.0, "absorption_of_a_small_sphere_in_water_um2_per_um3": {"400 to 700 nm": 22, "700 to 1350 nm": 4.3}, "mean_interband_ε2_from_800_to_2500_nm": 39}, "ground_state": {"method": "r²SCAN", "program": "dft", "energy_above_hull_meV_per_atom": 5, "magnetic_order": "none"}, "notes_on_the_results": {"notes": ["The free electrons' plasma energy is 5.21 eV (4.5 along a, 5.6 along b and 5.4 along c). The plasmon is given for light polarised along b, where the crystal conducts best. That polarisation's ε₁ first rises through zero at 3.72 eV, but with an ε₂ of 7.5 that is too damped to count as a plasmon. The lowest zero that is sharp, or has little loss, is the plasmon at 18.96 eV.", "For light polarised along b, the ε₂ of the transitions between bands is already over 1 at 0.3 eV, the lowest energy that is looked at, so no onset is given. A clear window, in which it stays under 1 just above the plasmon, is looked for only where the plasmon lies under 5 eV.", "At 633 nm, by axis, ε is −3.7 + 23i along a, −10 + 12i along b and −13 + 13i along c. Depending on the polarisation, it reflects 59% along a, 67% along b and 71% along c, a contrast of 12 points.", "The absorption of a small sphere of it in water has no strong, clear peak between 0.5 and 5 eV, but rises to 72 μm² per μm³ by 5 eV. The sphere's plasmon needs ε₁ near −3.5 and a small ε₂.", "From 3.06 eV to 4.55 eV, ε₁ is negative for one polarisation and positive for another, and that is the widest of several such stretches. But to count as hyperbolic it has to be larger in size than ε₂ in both, and no such range is 0.05 eV wide. Within that stretch it comes nearest at 3.60 eV, where ε is −3.5 + 7.7i along a, −0.59 + 7.7i along b and 2.5 + 10i along c."]}, "run_times": {"this_property": ["r²SCAN single point with independent-particle optics (12 atoms, 320 k-points, 160-point k-mesh for the optics, 144 bands, k·p interpolation between the k-points): 1.9 min on 4 vCPUs (AMD EPYC)."]}}